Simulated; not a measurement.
{"formula": "Fe5Co3", "space_group": "P2/m", "property": "relaxed structure and formation energy", "method": {"name": "r²SCAN", "program": "dft", "known_error": "On magnetic metals in our tests, it missed measured formation enthalpies by 0.08 eV per atom and volumes by 2% on average. Its competing phases and elements may have used any of our builds. Put on one zero, their energies agreed within 0.13 meV per atom in nine of ten, but about one magnetic run in fifty ended in another state."}, "notes": ["A learned potential took the relaxation's first steps, and DFT finished it. No distortion of lower symmetry was looked for, except any that an order of spins or orbitals brings, so the crystal may be unstable against one.", "The hull is built from a list of measured and predicted phases of these elements, in the same method. Most of those were relaxed by a learned potential and then loosely by DFT, which in a few left the potential's cell as it was.", "In our tests the cohesive energies of 22 transition metals missed by 0.4 eV per atom on average, and a compound carries its elements' errors in proportion.", "The states at the Fermi level are averaged over about 0.1 eV.", "A label such as Fe1 counts that element's sites, in the structure's order.", "The formation energy is relative to ferromagnetic bcc Fe and ferromagnetic fcc Co (lower in r²SCAN than its usual form).", "r²SCAN puts the magnetic metals Cr, Fe and Co too low in energy beside many of their compounds, so one that has been made can seem unstable, most of all where that element is among its competing phases. In our tests, the formation energies of CoSb, Co₂P, Zr₂Co, HfCo₂, FeGe, FeSi and Cr₃Si lay about 0.1 to 0.2 eV per atom above measured ones, but those of Pt's alloys with Cr or Fe (CrPt₃, FePt, FePt₃ and Fe₃Pt) lay about as far below.", "r²SCAN can give a metal moments that are too large, or that the real one lacks, and can choose the wrong order."], "structure": {"cell": {"a": 4.728, "b": 4.014, "c": 4.91, "beta": 100.33}, "sites": [["Fe", "1a", 0, 0, 0], ["Fe", "2m", 0.4924, 0, 0.7486], ["Fe", "2n", 0.245, 0.5, 0.3751], ["Co", "1c", 0, 0, 0.5], ["Co", "2n", 0.2502, 0.5, 0.8759]], "relaxed_in": "r²SCAN", "before_relaxation": {"source": "a calculated one from the Alexandria database", "space_group": "P2/m", "cell": {"a": 4.747, "b": 4.014, "c": 4.937, "beta": 100.52}, "sites": [["Fe", "1a", 0, 0, 0], ["Fe", "2m", 0.4978, 0, 0.7502], ["Fe", "2n", 0.249, 0.5, 0.3753], ["Co", "1c", 0, 0, 0.5], ["Co", "2n", 0.2472, 0.5, 0.874]]}}, "values": {"formation_energy_eV_per_atom": -0.163, "energy_above_hull_meV_per_atom": 19, "cohesive_energy_eV_per_atom": 4.85, "band_gap_eV": 0.0, "states_at_fermi_level_per_eV_per_atom": 0.37, "unenhanced_sommerfeld_coefficient_mJ_per_K2_per_mol_of_atoms": 0.86, "density_g_per_cm3": 8.26, "volume_Å3_per_atom": 11.46, "magnetic_order": "ferromagnetic", "kind_of_order_is_decided_in_this_method": true, "net_moment_μB_per_formula_unit": 19.46, "dimensions_of_bonding": 3, "is_polar": false, "nearest_neighbours_Å": {"Fe–Co": 2.43}, "neighbours": {"Fe1": "6 Co at 2.46 Å and 8 Fe (2 at 2.49, 2 at 2.82 and 4 at 2.83 Å)", "Fe2": "6 Co (3 at 2.43 to 2.45 and 3 at 2.85 to 2.88 Å) and 8 Fe (5 at 2.46 to 2.49 and 3 at 2.82 to 2.83 Å)", "Fe3": "6 Co (5 at 2.44 to 2.46 and 1 at 2.88 Å) and 8 Fe (3 at 2.49 to 2.50 and 5 at 2.81 to 2.83 Å)", "Co1": "10 Fe (8 at 2.43 to 2.46 and 2 at 2.88 Å) and 4 Co at 2.84 Å", "Co2": "10 Fe (7 at 2.44 to 2.46 and 3 at 2.85 to 2.88 Å) and 4 Co (1 at 2.46, 2 at 2.84 and 1 at 2.85 Å)"}, "lowest_mixture_of_other_formulas": [{"formula": "Fe9Co7", "space_group": "Pm-3m", "share_of_atoms": 0.588, "formation_energy_eV_per_atom": -0.205, "structure_is_from": "the Materials Project"}, {"formula": "Fe5Co2", "space_group": "R-3m", "share_of_atoms": 0.412, "formation_energy_eV_per_atom": -0.146, "structure_is_from": "Alexandria"}], "energy_above_that_mixture_meV_per_atom": 18}, "notes_on_the_results": {"notes": ["The crystal lies 19 meV per atom above another structure of this formula, one from the Materials Project in space group Im-3m. That structure has a formation energy of −0.182 eV per atom and 11.4 Å³ per atom, and is listed with 8 atoms in its primitive cell. On its own mesh of k-points, that structure's gap is zero in r²SCAN."]}, "run_times": {"relaxation_and_ground_state": ["The learned potential PET-OMat, first guess at the structure, which DFT may not use (8 atoms): 7 s on 4 vCPUs (Intel Xeon).", "r²SCAN single point, 17 runs (8 atoms): from 17 s (90 k-points, spin-polarised) to 58 s (336 k-points, spin-polarised, light settings) on 4 vCPUs (Intel Xeon), summing to 10 min.", "r²SCAN single point, 26 runs (spin-polarised): from 9 s (16 atoms, 168 k-points, light settings) to 55 s (16 atoms, 480 k-points) on 16 vCPUs (Intel Xeon), summing to 9.7 min.", "r²SCAN relaxation, 5 runs (spin-polarised): from 24 s (8 atoms, 420 k-points, 7 steps) to 77 s (16 atoms, 224 k-points, 7 steps) on 16 vCPUs (Intel Xeon), summing to 3.1 min.", "r²SCAN single point with band energies, 2 runs (8 atoms, 924 k-points, bands at 324 k-points, spin-polarised): 29 to 38 s each on 16 vCPUs (Intel Xeon).", "Together these used 4.4 vCPU-hours."]}}